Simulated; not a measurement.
{"formula": "SrAgGaF6", "space_group": "P-31c", "property": "infrared spectrum", "method": {"name": "r²SCAN, from the harmonic vibrations at Γ and the Born charges", "program": "dft", "known_error": "In our tests of r²SCAN on 200 measured infrared and Raman lines of 41 crystals, half of the frequencies were within 1.6% and nine in ten within 7%, soft ones worst, but no intensity was compared with a measurement."}, "notes": ["By symmetry, the optical modes are 3A1g + 8Eg, seen in Raman spectra alone; 5A2u + 9Eu, seen in infrared spectra alone; and 4A1u + 5A2g, seen in neither.", "Only a few kinds of bond are examined in naming a mode's motion, so it may also stretch others.", "The lines are at their harmonic, transverse frequencies, and a negative one is imaginary. Stability away from Γ wasn't calculated. Intensities are areas, averaged over directions and for a mole of the formula as it's written. A relative one has the largest as 100, and is null where symmetry forbids the line. Brackets give the direction of the field that is absorbed. Only the main shares of the kinetic energy are given.", "The remaining notes are on the crystal's structure and ground state.", "r²SCAN puts Cu's and Ag's filled d levels too high, so such a compound's gap is typically 1 to 2 eV too narrow, and can close."], "caution": "Some of these results are doubtful; see the notes after them.", "values": {"infrared_active_lines": 14, "strongest_line_cm-1": null, "as_calculated_for_the_unstable_structure": {"strongest_line_cm-1": 480, "its_intensity_km_per_mol": 491, "total_intensity_km_per_mol": 1930, "highest_polar_longitudinal_frequency_cm-1": 540, "lines": [{"frequency_cm-1": -50, "symmetry": "A2u (∥ c)", "relative_intensity": 15, "raman_active": false, "kinetic_energy": "F 52%, Sr 24%"}, {"frequency_cm-1": -45, "symmetry": "A2g", "relative_intensity": null, "raman_active": false, "kinetic_energy": "Sr 86%"}, {"frequency_cm-1": 51, "symmetry": "Eg", "relative_intensity": null, "raman_active": true, "kinetic_energy": "F 39%, Sr 39%, Ga 22%", "motion": "shifts GaF₆ groups"}, {"frequency_cm-1": 52, "symmetry": "Eu (⊥ c)", "relative_intensity": 1, "raman_active": false, "kinetic_energy": "F 66%, Ag 34%"}, {"frequency_cm-1": 63, "symmetry": "A1u", "relative_intensity": null, "raman_active": false, "kinetic_energy": "Ag 99%"}, {"frequency_cm-1": 63, "symmetry": "A2u (∥ c)", "relative_intensity": 0, "raman_active": false, "kinetic_energy": "Ag 55%, Sr 42%"}, {"frequency_cm-1": 102, "symmetry": "Eu (⊥ c)", "relative_intensity": 0, "raman_active": false, "kinetic_energy": "Ag 62%, F 31%"}, {"frequency_cm-1": 111, "symmetry": "Eu (⊥ c)", "relative_intensity": 8, "raman_active": false, "kinetic_energy": "Ag 71%"}, {"frequency_cm-1": 114, "symmetry": "A2g", "relative_intensity": null, "raman_active": false, "kinetic_energy": "Ga 55%, F 45%", "motion": "shifts GaF₆ groups"}, {"frequency_cm-1": 148, "symmetry": "Eg", "relative_intensity": null, "raman_active": true, "kinetic_energy": "F 91%", "motion": "turns GaF₆ groups"}, {"frequency_cm-1": 175, "symmetry": "A2u (∥ c)", "relative_intensity": 3, "raman_active": false, "kinetic_energy": "F 70%, Ga 19%", "motion": "turns GaF₆ groups"}, {"frequency_cm-1": 178, "symmetry": "Eu (⊥ c)", "relative_intensity": 46, "raman_active": false, "kinetic_energy": "F 53%, Sr 39%"}, {"frequency_cm-1": 192, "symmetry": "Eg", "relative_intensity": null, "raman_active": true, "kinetic_energy": "Sr 52%, F 38%"}, {"frequency_cm-1": 212, "symmetry": "A2g", "relative_intensity": null, "raman_active": false, "kinetic_energy": "F 88%", "motion": "turns GaF₆ groups"}, {"frequency_cm-1": 213, "symmetry": "Eu (⊥ c)", "relative_intensity": 11, "raman_active": false, "kinetic_energy": "F 72%"}, {"frequency_cm-1": 217, "symmetry": "Eg", "relative_intensity": null, "raman_active": true, "kinetic_energy": "F 97%", "motion": "bends GaF₆ groups"}, {"frequency_cm-1": 218, "symmetry": "A1u", "relative_intensity": null, "raman_active": false, "kinetic_energy": "F 100%", "motion": "bends GaF₆ groups"}, {"frequency_cm-1": 270, "symmetry": "A1g", "relative_intensity": null, "raman_active": true, "kinetic_energy": "F 100%", "motion": "bends GaF₆ groups"}, {"frequency_cm-1": 281, "symmetry": "Eu (⊥ c)", "relative_intensity": 40, "raman_active": false, "kinetic_energy": "F 76%, Ga 23%", "motion": "bends GaF₆ groups"}, {"frequency_cm-1": 281, "symmetry": "A2u (∥ c)", "relative_intensity": 44, "raman_active": false, "kinetic_energy": "F 67%, Ga 30%", "motion": "bends GaF₆ groups"}, {"frequency_cm-1": 284, "symmetry": "Eg", "relative_intensity": null, "raman_active": true, "kinetic_energy": "F 72%, Ga 27%", "motion": "bends GaF₆ groups"}, {"frequency_cm-1": 310, "symmetry": "Eg", "relative_intensity": null, "raman_active": true, "kinetic_energy": "F 88%", "motion": "bends GaF₆ groups"}, {"frequency_cm-1": 313, "symmetry": "Eu (⊥ c)", "relative_intensity": 68, "raman_active": false, "kinetic_energy": "F 85%", "motion": "bends GaF₆ groups"}, {"frequency_cm-1": 314, "symmetry": "A1g", "relative_intensity": null, "raman_active": true, "kinetic_energy": "F 100%", "motion": "bends GaF₆ groups"}, {"frequency_cm-1": 320, "symmetry": "A2g", "relative_intensity": null, "raman_active": false, "kinetic_energy": "F 82%", "motion": "bends GaF₆ groups"}, {"frequency_cm-1": 329, "symmetry": "A1u", "relative_intensity": null, "raman_active": false, "kinetic_energy": "F 100%", "motion": "bends GaF₆ groups"}, {"frequency_cm-1": 363, "symmetry": "Eg", "relative_intensity": null, "raman_active": true, "kinetic_energy": "F 99%", "motion": "stretches Ga–F antisymmetrically"}, {"frequency_cm-1": 371, "symmetry": "Eu (⊥ c)", "relative_intensity": 10, "raman_active": false, "kinetic_energy": "F 99%", "motion": "stretches Ga–F antisymmetrically"}, {"frequency_cm-1": 442, "symmetry": "A2u (∥ c)", "relative_intensity": 46, "raman_active": false, "kinetic_energy": "F 78%, Ga 22%", "motion": "stretches Ga–F antisymmetrically"}, {"frequency_cm-1": 474, "symmetry": "Eg", "relative_intensity": null, "raman_active": true, "kinetic_energy": "F 76%, Ga 24%", "motion": "stretches Ga–F antisymmetrically"}, {"frequency_cm-1": 480, "symmetry": "Eu (⊥ c)", "relative_intensity": 100, "raman_active": false, "kinetic_energy": "F 78%, Ga 22%", "motion": "stretches Ga–F antisymmetrically"}, {"frequency_cm-1": 504, "symmetry": "A2g", "relative_intensity": null, "raman_active": false, "kinetic_energy": "F 71%, Ga 28%", "motion": "stretches Ga–F antisymmetrically"}, {"frequency_cm-1": 524, "symmetry": "A1u", "relative_intensity": null, "raman_active": false, "kinetic_energy": "F 100%", "motion": "stretches Ga–F symmetrically"}, {"frequency_cm-1": 527, "symmetry": "A1g", "relative_intensity": null, "raman_active": true, "kinetic_energy": "F 100%", "motion": "stretches Ga–F symmetrically"}]}}, "structure": {"cell": {"a": 5.975, "c": 8.471}, "sites": [["Ag", "2b", 0, 0, 0], ["Sr", "2c", "1/3", "2/3", 0.25], ["Ga", "2d", "2/3", "1/3", 0.25], ["F", "12i", 0.0683, 0.4009, 0.6272]], "relaxed_in": "r²SCAN", "starting_structure": "a calculated one from the Alexandria database"}, "ground_state": {"method": "r²SCAN", "program": "dft", "energy_above_hull_meV_per_atom": 68, "magnetic_order": "none"}, "notes_on_the_results": {"notes": ["No line or strength counts as a value, since the structure is unstable.", "The Born charges, as means over directions and each element's atoms, are 1.35 for Ag, 2.47 for Sr, 3.03 for Ga and −1.14 for F. A line's dipole needn't follow from the mean Born charges, since their principal values run from −1.51 to −0.76 for F.", "An imaginary frequency means that in r²SCAN the crystal would distort along that vibration. Moving the atoms along the vibration at 50i cm⁻¹ would lower the space group to P31c."]}, "run_times": {"this_property": ["r²SCAN DFPT Γ-point phonons, permittivity and Born charges with their ground state (18 atoms, 48 k-points, further k-points of its own for the field's response): 69 s on 16 vCPUs (Intel Xeon)."]}}